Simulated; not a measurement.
{"title": "Electromigration: the electrons' wind on Pt as it jumps into a vacancy of PtSi", "method": "Plane-wave PAW DFT, at 570 eV with a Fermi–Dirac smearing of 0.1 eV and no spin–orbit coupling, in a cell of 128 sites at the cold lattice. PBEsol relaxed this named jump's ends, from shaken starts, and its path, by a nudged elastic band of five images that also tried three routes to the side, and searched its start and top for lower electronic states. Other routes through the crystal weren't searched here. On a spline through that band, and with no further relaxation, 13 images gave self-consistent Hamiltonians on 4×4×4 k-points, which the program projected on s, p and d orbitals on 2×2×2. The highest energy is that of a parabola through the top three. The wind is from our own script, and not from that program. It sets each Hamiltonian into the infinite crystal, solves for the scattered waves at the Fermi level (broadened by 0.06 eV) to all orders, fills them as a current would with one relaxation time for all, and sums their work on the atom and its yielding neighbours. Between images it interpolates the Hamiltonians by a cubic, and takes more points of that wherever the force peaks. r²SCAN, RPBE and LAK take the same path, scaled to each one's own volume of the crystal, and start from the same spin state. This is a jump in the bulk, whereas atoms in a thin line mostly move along its boundaries and faces. LAK's energies aren't given.", "our tests": "From cells of 64 sites to ones of 108 or 125, r²SCAN's K changed by 1 to 11% for the own atoms of Al, Cu and Mo, by 9 µΩ·cm (over half of a value near zero) for Rh's, and by 40% for Ni in NiAl. From about 100 sites to twice as many, it changed by 7% for that jump and by 4% for one of Al in CuAl2. Twice as many images changed it by 2% or less for Mn in Cu and Nb in Al3Nb, by 3 and 12 µΩ·cm (17% and nearly all, of values near zero) for Ir in IrAl and Rh in RhSi, and by 6 to 48% for Co in Cu, Rh, Ir, W and Co2Si, whose electronic state seems to switch on the way. A band of 11 images changed it by at most 5% in five crooked jumps, and twice the broadening raised Mo's by 11%. On unrelaxed jumps in PBEsol, a rough second route through the program's own linear response gave the force at the top within about 15% in Cu and Al and 35% in Mo. The single relaxation time is untested, and matters most where electrons and holes nearly cancel.", "lab check": "This method missed its lab check. Against 14 firmly measured effective charges times resistivities, nearly all in noble or simple metals, the main method had the wrong sign in 1 (sodium, whose cold cell distorted), and erred by a factor of 1.7 on average, with a wrong sign counted as tenfold. Against 14 less certain ones it had the wrong sign in 4, and the factor was 3.3. In transition metals its sign was wrong in 3 of 4. Most measurements include the direct force, and laboratories differ severalfold. We found none for Ru, Mo, Rh, Ir, W or a compound.", "host": {"formula": "PtSi", "structure": "MnP type", "space group": "Pnma (62)", "a, b and c in PBEsol, Å": [5.58, 3.608, 5.919], "note": "In r²SCAN this crystal distorted by about 0.1 Å throughout its point defects' cells, so PBEsol relaxes it, and the other functionals only take that structure. In our separate runs the perfect crystal also has imaginary harmonic phonons in r²SCAN and RPBE, and very slight ones in PBEsol, though they hadn't converged with their meshes."}, "jump": {"sites": "from the Pt site to another", "length, Å": 2.87, "in units of a, b and c": [-0.5, 0.0, 0.12], "its path, in PBEsol": "With its copies this jump leads only along chains. By itself it then carries matter only that way, so K along the jump needn't be that of the drift."}, "result": {"about": "K is the current's work over the whole jump, divided by the jump's length, the charge e and the current density. It's negative where the atom is pushed along the electrons' flow, towards the anode, and K over the metal's resistivity is the wind's part of this jump's effective charge Z*. The field's direct force isn't in it. An element's measured Z* combines all the jumps that carry it through the crystal, and a solute's also has the flow of vacancies around it.", "the wind's coefficient K, in µΩ·cm, for a current along the jump": {"PBEsol": -493, "r²SCAN": -468, "RPBE": -498, "LAK": -455}, "K with the Fermi level 0.05 eV lower and higher, in PBEsol": [-488, -491], "direction": "As calculated, with the current along the jump, the wind pushes it along the electrons' flow in each method, and their range is 9% of their mean. K's real sign may be the opposite, since this method often had the wrong sign against the few, uncertain measurements in transition metals.", "K for other currents, over the jump's length in their direction, in PBEsol": {"along a": -381}, "the size of its mean force at 10 MA/cm², in PBEsol, eV/µm": 0.49, "the highest energy over the start, with no current, eV": {"PBEsol": 2.24, "r²SCAN": 2.26, "RPBE": 1.99}, "rates": {"about": "The common logarithm of (kT/h) exp(−E/kT), per second, for this jump once the vacancy is there, with the highest energy as E. The prefactor is assumed, so it may be a power of ten or two off. In our tests, larger cells changed such barriers by up to 7%, or by up to about 2.5 powers of ten at 105 °C.", "105 °C": {"PBEsol": -17.0, "r²SCAN": -17.2, "RPBE": -13.6}, "400 °C": {"PBEsol": -3.6, "r²SCAN": -3.8, "RPBE": -1.8}}}, "along the path, in PBEsol": {"the atom's progress along the jump at each image, Å": [0.08, 0.19, 0.35, 0.6, 0.88, 1.16, 1.46, 1.75, 2.03, 2.29, 2.5, 2.66, 2.79], "energy at each image, eV": [0.0, 0.14, 0.52, 1.12, 1.75, 2.19, 2.17, 1.77, 1.31, 0.87, 0.44, 0.12, 0.0], "K in each stretch between images, µΩ·cm": [115, 105, 85, -417, -1082, -1165, -999, -994, -568, 69, 115, -117], "its nearest atoms in PBEsol, Å": {"at the start": ["1 Si at 2.36", "2 Si at 2.39", "1 Si at 2.52", "2 Si at 2.69"], "at the top": ["1 Si at 2.26", "2 Si at 2.31", "1 Si at 2.57"]}, "the whole defect's resistivity, µΩ·cm per at.%": {"by our script, with Ziman's formula, along the jump": {"at the start": 37.7, "at the middle image": 52.5}, "at the start, as a mean over directions": {"by that formula": 38.4, "by the program's own solver, in PBEsol": 35.6}}}, "series": ["The electrons' wind on the host atoms in conductors for wiring"], "structures, in PBEsol": {"crystal": {"primitive vectors, Å": [[0.0, -3.6078, 0.0], [-5.5804, 0.0, 0.0], [0.0, 0.0, -5.9187]], "atoms, Å": ["Si -1.7996 -2.7058 -2.4607", "Si -3.7808 -0.9019 -3.4579", "Si -4.5898 -2.7058 -0.4986", "Si -0.9906 -0.9019 -5.42", "Pt -2.8051 -2.7058 -4.7822", "Pt -2.7753 -0.9019 -1.1365", "Pt -0.0149 -2.7058 -4.0958", "Pt -5.5654 -0.9019 -1.8229"], "supercell, in primitive vectors": [[-2, 2, 0], [-2, -2, 0], [2, 0, 2]]}, "the jump's two sites, Å": [[-2.8051, -2.7058, -4.7822], [-5.5953, -2.7058, -4.0958]], "the atom and its nearest at the start, from its first site": ["Pt -0.08 -0.002 0.03", "Si -1.976 0.002 -1.384", "Si -1.021 -1.793 1.301", "Si -1.021 1.789 1.3", "Si 0.973 -0.002 2.323", "Si 1.793 -1.808 -0.635", "Si 1.793 1.813 -0.637", "Pt 2.742 0.005 0.68", "Pt 0.006 1.798 -2.26", "Pt 0.007 -1.805 -2.26", "Pt -0.019 -3.632 -0.002", "Pt -0.017 3.627 -0.003", "Si 0.989 -0.001 -3.585", "Si -3.718 -1.592 -0.598", "Si -3.718 1.596 -0.597", "Pt 0.015 1.809 3.649", "Pt 0.014 -1.816 3.649", "Si 3.787 0.001 -1.635", "Si -1.806 -3.58 -1.651", "Si -1.805 3.58 -1.652"], "the atom and its nearest at the top, from its first site": ["Pt -1.288 -0.002 0.24", "Si -1.636 0.001 -1.993", "Si -1.071 -1.985 1.398", "Si -1.071 1.983 1.396", "Si 0.611 0 1.976", "Si -3.46 -1.517 -0.572", "Si -3.467 1.525 -0.575", "Pt 0.034 -1.852 -2.305", "Pt 0.036 1.846 -2.306", "Si 1.769 -1.837 -0.612", "Si 1.769 1.836 -0.613", "Si -4.356 0.002 2.266", "Pt -2.837 -1.857 3.043", "Pt -2.836 1.861 3.042", "Pt 0.003 -3.638 -0.004", "Pt 0.005 3.636 -0.006", "Pt -2.854 -3.544 0.691", "Pt -2.851 3.547 0.689", "Pt 2.601 0 0.696"]}, "run_times": ["PBEsol relaxation of the perfect crystal (8 atoms): 22 s on 8 vCPUs (AMD EPYC).", "PBEsol relaxations and nudged elastic band in the DFT code (127 atoms): 4,906 s on 16 vCPUs (AMD EPYC).", "PBEsol single points along a jump, with their models in local orbitals, in the DFT code (127 atoms): 6,792 s on 32 vCPUs (Intel Xeon).", "r²SCAN stresses of the perfect crystal, for its volume, in the DFT code (8 atoms): 45 s on 8 vCPUs (AMD EPYC).", "r²SCAN single points along a jump, with their models in local orbitals, in the DFT code (127 atoms): 10,546 s on 32 vCPUs (Intel Xeon).", "RPBE stresses of the perfect crystal, for its volume, in the DFT code (8 atoms): 37 s on 8 vCPUs (AMD EPYC).", "RPBE single points along a jump, with their models in local orbitals, in the DFT code (127 atoms): 6,536 s on 32 vCPUs (Intel Xeon).", "LAK stresses of the perfect crystal, for its volume, in the DFT code (8 atoms): 73 s on 8 vCPUs (Intel Xeon).", "LAK single points along a jump, with their models in local orbitals, in the DFT code (127 atoms): 2,792 s on 32 vCPUs (AMD EPYC).", "PBEsol residual resistivity in the DFT code (127 atoms): 396 s on 16 vCPUs (AMD EPYC)."]}